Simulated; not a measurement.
{"formula": "Ca2GeB2O7", "space_group": "P-42_1m", "property": "electric field gradients and quadrupole couplings", "method": {"name": "r²SCAN", "program": "dft", "known_error": "In our tests on 74 crystals, 83 quadrupole couplings of various elements lay typically 10% from the measured ones, and within 25% four times in five, though small ones can be far off."}, "notes": ["The gradients are for atoms at rest. Vzz is the tensor's principal value of largest size. A coupling is the size of eQVzz/h, for the isotope's tabulated quadrupole moment Q (Stone, IAEA, INDC(NDS)-0833, 2021). A site's number counts its element's sites in the structure's order.", "The remaining notes are on the crystal's structure and ground state.", "The gap in r²SCAN is typically 20 to 30% too narrow, by our tests."], "structure": {"cell": {"a": 7.247, "c": 4.814}, "sites": [["Ca", "4e", 0.1595, 0.6595, 0.4907], ["Ge", "2a", 0, 0, 0], ["B", "4e", 0.3687, 0.8687, 0.0459], ["O", "2c", 0, 0.5, 0.838], ["O", "4e", 0.355, 0.855, 0.76], ["O", "8f", 0.0792, 0.1851, 0.7978]], "relaxed_in": "r²SCAN", "starting_structure": "a guess, made by putting other elements into another crystal's structure, and relaxing or resizing it with learned potentials"}, "values": {"sites": {"Ca": {"Vzz_1e21_V_per_m2": -2.33, "asymmetry": 0.57, "isotope": "43Ca", "quadrupole_coupling_size_MHz": 2.3, "highest_NQR_line_MHz": 0.476}, "Ge": {"Vzz_1e21_V_per_m2": 5.36, "asymmetry": 0.0, "isotope": "73Ge", "quadrupole_coupling_size_MHz": 25.4, "highest_NQR_line_MHz": 4.23}, "B": {"Vzz_1e21_V_per_m2": -1.31, "asymmetry": 0.47, "Vzz_axis": "towards a neighbouring O", "isotope": "11B", "quadrupole_coupling_size_MHz": 1.28, "highest_NQR_line_MHz": 0.665}, "O1": {"Vzz_1e21_V_per_m2": 9.38, "asymmetry": 0.46, "isotope": "17O", "quadrupole_coupling_size_MHz": 5.81, "highest_NQR_line_MHz": 1.68}, "O2": {"Vzz_1e21_V_per_m2": 6.08, "asymmetry": 0.22, "isotope": "17O", "quadrupole_coupling_size_MHz": 3.77, "highest_NQR_line_MHz": 1.12}, "O3": {"Vzz_1e21_V_per_m2": 9.94, "asymmetry": 0.66, "isotope": "17O", "quadrupole_coupling_size_MHz": 6.15, "highest_NQR_line_MHz": 1.72}}}, "ground_state": {"method": "r²SCAN", "program": "dft", "energy_above_hull_meV_per_atom": 0, "magnetic_order": "none"}, "notes_on_the_results": {"notes": ["By Löwdin's projections, B's p orbital along the axis of Vzz holds 0.63 electrons, and the two across it 0.58 each on average. These counts move charge from anions to cations, so they compare only between sites with like neighbours, and to about 0.03 electron. In our tests an imbalance of under 0.2 electron followed the gradient poorly."]}, "run_times": {"this_property": ["r²SCAN single point with electric field gradients (24 atoms, 144 k-points): 22 s on 4 vCPUs (AMD EPYC).", "r²SCAN single point (24 atoms, 144 k-points): 30 s on 4 vCPUs (AMD EPYC).", "Together these used 3.5 vCPU-minutes."]}}